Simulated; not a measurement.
{"material": "amorphous SiO₂/largely crystalline HfO₂ with an oxide layer of 75% Yb and 25% Sr", "family": "dipole layers between amorphous silica and largely crystalline hafnia", "design": {"dopant": "Yb", "codopant": "Sr", "share": 25}, "added_cations_1e14_per_cm2": {"Sr": 1.81, "Yb": 5.44}, "method": "Learned potentials made this structure. NEP89 quenched the two films, and PET-MAD relaxed them, and then, with every mass set to 25 u, melted the middle of the stack at 5000 K, held it at 3200 K for 4.5 ps, cooled it to 1400 K in 9 ps and then to 100 K, and relaxed it. r²SCAN in VASP at 420 eV (PAW, Γ point, dipole correction) then relaxed it for up to 12 steps, towards 0.12 eV/Å. Atoms tagged 0 stayed where the potentials put them, and those tagged 2 moved as one body. A threshold shift is the vacuum step of a blank, which is the same stack with a layer of HfO₂, less this stack's. The learned potential is poor for open 4f shells, so it melted Lu in place of Yb, and only the DFT relaxation tells the two apart. There Yb is trivalent, with its 4f electrons held in the core, so their levels are left out of the gap. Our DFT code has no PAW file of Eu, Gd or Yb with 4f in the core, so VASP calculated these cells. The undoped ones are our DFT code's.", "check_against_measurements": "This method missed its check: for six elements, differences between mean shifts were 0.32 V off, where 0.25 was allowed and predicting no change gives 0.44. That supports a large change's direction, and not its size. The other quantities are unchecked. Measured with Sr alone, in other stacks: the most negative of five caps of unknown dose (Kirsch et al., Applied Physics Letters, 2008), whose shifts were 0.25 to 0.6 V in size (Sivasubramani et al., VLSI Symposium 2007). No measured shift was compared for Yb.", "limits": "There is no silicon channel, gate metal or fixed charge, and the layer was put at the interface by hand. The potentials have no explicit long-range electrostatics. PET-MAD's energies favour large dipoles more than r²SCAN's do, so it probably exaggerates differences between layers. The slab's free faces can set its gap. The melt's height is fixed by an assumed volume for each oxide, which the added thickness mostly repeats.", "note": "This is one small glass. Its step scatters from glass to glass by 0.6 to 1.2 V, depending on the layer, so only the mean of many is a prediction. A state's shares are of its weight inside VASP's PAW spheres, and another division would give other shares.", "zero_of_the_shifts": "The blank only adds HfO₂ to HfO₂, which should shift nothing, yet its vacuum step lies 0.26 ± 0.05 V from that of the stack with no layer, for an unknown cause. So the zero of these shifts is unsure by about that much, and those from the blank were mostly more negative than the measured ones.", "threshold_shift_of_all_cells_V": {"mean": -0.468, "standard_error": 0.078, "cells": 127, "mean_from_the_stack_with_no_layer": -0.205}, "r2SCAN": {"vacuum_step_hafnia_less_silica_eV": 0.572, "slab_gap_eV": 3.462, "highest_filled_state_shares": {"O": 0.94, "Si": 0.0, "Hf": 0.06, "Yb": 0.0, "Sr": 0.0}, "lowest_empty_state_shares": {"O": 0.52, "Si": 0.32, "Hf": 0.01, "Yb": 0.12, "Sr": 0.03}, "threshold_shift_V": -2.412, "largest_force_left_eV_per_angstrom": 0.474, "dopants": {"Sr": {"effective_coordination_number": 5.69, "oxygen_bond_angstrom": 2.559, "share_of_its_oxygens_on_Si": 0.93, "share_of_its_oxygens_on_Hf": 0.0}, "Yb": {"effective_coordination_number": 5.25, "oxygen_bond_angstrom": 2.227, "share_of_its_oxygens_on_Si": 0.62, "share_of_its_oxygens_on_Hf": 0.46}}, "Si_O_Si_bridges": 40, "oxygens_on_one_Si": 16, "O_O_bonds": 0}, "structure_from_the_learned_potentials": {"cell_angstrom": [10.5, 10.5, 29.0], "elements": "O Si O Si O O Si Si O Si O Si O O O O Si O O O O Si Si O O O Si O O O O O Si O O O O Si O O O O Si O O Si Si Si O O O Si O O Si O O O O O O Si Si O O O O O Si Si Si Si O Hf O O Hf O O O Hf Hf O O O Hf O Hf O Hf O O Hf O O O O Hf O O O O O Hf Hf O O Hf Hf O O Hf Hf O Hf O O Hf O O O O O O O O Hf O Hf O Hf O O O O O O Hf O O O Hf Hf Hf O O O Yb Sr O Yb O O Yb O O Yb O Sr O Yb Yb O", "tags": "0011100001111100010101111001100101010111011010111111001101100000000000111122222221121211112122221211111121212222222221211112222111221212111121111111111111111111111", "positions_angstrom": [[10.264, 2.8, 5.357], [2.263, 7.018, 6.901], [3.205, 2.174, 14.663], [0.153, 0.319, 12.283], [2.032, 8.327, 17.695], [3.798, 2.827, 8.146], [10.419, 5.594, 7.397], [8.931, 3.667, 5.866], [3.517, 6.931, 5.898], [4.808, 2.295, 14.38], [3.354, 1.886, 10.563], [3.982, 3.149, 9.777], [1.67, 4.618, 12.634], [6.807, 8.811, 10.416], [2.628, 7.058, 8.482], [5.298, 7.05, 7.722], [6.586, 6.3, 8.314], [9.631, 0.786, 17.924], [7.691, 7.498, 8.379], [6.532, 6.093, 9.915], [1.378, 5.684, 6.718], [9.237, 9.354, 15.61], [3.954, 7.061, 13.568], [9.28, 2.593, 9.966], [0.756, 0.489, 10.767], [4.754, 1.205, 6.205], [3.985, 2.627, 6.542], [7.679, 0.644, 9.643], [8.891, 8.227, 14.449], [5.816, 10.239, 8.175], [1.142, 0.468, 5.987], [1.129, 6.117, 15.538], [9.658, 3.0, 8.427], [5.395, 0.286, 10.825], [2.437, 2.69, 5.993], [3.324, 6.58, 12.079], [10.167, 6.987, 8.173], [6.182, 3.466, 11.825], [3.202, 4.468, 10.31], [9.044, 0.506, 11.914], [7.506, 3.908, 5.079], [0.856, 8.361, 10.253], [6.371, 10.191, 9.673], [3.308, 9.922, 7.297], [9.255, 8.722, 17.116], [5.055, 7.336, 6.135], [1.458, 9.828, 9.925], [7.578, 7.403, 10.09], [5.518, 3.384, 10.308], [7.394, 2.337, 11.764], [8.566, 7.049, 11.282], [2.437, 5.365, 11.433], [1.452, 8.335, 6.393], [1.031, 9.946, 8.394], [1.083, 7.094, 9.306], [3.047, 9.841, 10.181], [5.306, 8.948, 5.911], [1.169, 5.935, 10.46], [5.482, 7.628, 13.412], [5.923, 6.235, 5.269], [10.247, 4.506, 8.579], [1.723, 9.815, 6.972], [6.281, 4.722, 5.84], [6.855, 5.044, 7.33], [4.933, 3.802, 5.912], [8.547, 2.899, 7.248], [9.44, 5.187, 6.175], [0.447, 2.175, 7.842], [0.943, 2.064, 6.272], [4.836, 10.209, 6.87], [3.786, 0.434, 11.141], [8.367, 1.498, 10.809], [3.454, 4.478, 16.635], [5.468, 5.241, 16.114], [0.551, 6.449, 23.857], [0.546, 8.891, 23.919], [9.3, 2.503, 23.496], [2.296, 6.498, 21.899], [4.046, 6.448, 23.856], [2.297, 1.251, 21.915], [2.296, 7.744, 23.488], [3.588, 4.13, 18.649], [0.48, 3.474, 16.022], [9.297, 9.223, 22.106], [5.055, 2.924, 12.868], [5.799, 2.503, 23.496], [0.193, 8.178, 19.51], [5.802, 0.931, 19.627], [6.116, 0.664, 17.768], [1.996, 7.096, 19.837], [5.794, 6.502, 21.898], [8.262, 0.083, 15.26], [0.55, 5.086, 22.38], [2.297, 3.969, 22.099], [7.548, 8.891, 23.921], [0.548, 3.648, 23.915], [7.56, 10.464, 20.289], [9.297, 7.747, 23.489], [3.995, 7.664, 19.842], [1.861, 3.06, 18.976], [0.42, 9.614, 15.558], [4.256, 2.318, 19.283], [2.343, 5.834, 18.37], [9.154, 6.763, 19.752], [4.048, 10.338, 22.397], [0.547, 0.327, 20.165], [9.3, 6.499, 21.902], [0.409, 2.412, 17.682], [7.549, 10.339, 22.399], [5.799, 3.974, 22.102], [7.549, 1.206, 23.874], [2.298, 2.501, 23.497], [0.548, 10.338, 22.397], [9.301, 3.969, 22.097], [7.551, 5.085, 22.378], [0.551, 1.204, 23.873], [4.046, 8.889, 23.917], [9.05, 1.238, 19.851], [4.049, 1.203, 23.872], [7.282, 2.399, 19.632], [5.606, 3.247, 15.446], [4.191, 5.098, 20.274], [1.73, 0.742, 17.847], [5.799, 9.227, 22.109], [7.551, 3.648, 23.911], [5.798, 1.255, 21.915], [5.797, 7.745, 23.488], [8.207, 3.346, 16.756], [2.761, 6.82, 16.622], [7.35, 7.654, 19.598], [4.047, 5.085, 22.38], [2.297, 9.224, 22.106], [7.631, 5.234, 20.291], [9.298, 1.25, 21.916], [9.58, 5.762, 13.769], [7.546, 6.451, 23.852], [4.013, 10.488, 20.251], [2.493, 1.196, 19.733], [0.513, 5.719, 20.333], [4.717, 6.945, 16.837], [4.047, 3.646, 23.913], [7.846, 4.055, 18.64], [0.413, 9.531, 17.96], [5.648, 6.645, 19.777], [0.731, 1.397, 13.308], [7.266, 5.719, 15.388], [3.558, 0.122, 12.673], [7.044, 1.542, 16.196], [6.618, 9.883, 13.21], [0.663, 9.401, 12.872], [2.143, 0.12, 14.247], [9.686, 3.079, 19.147], [5.619, 0.918, 14.598], [9.384, 5.105, 15.936], [6.951, 4.774, 12.325], [5.855, 4.859, 18.158], [7.53, 6.507, 13.454], [3.977, 5.693, 14.509], [9.696, 4.749, 11.618], [9.084, 5.656, 18.046], [2.158, 4.131, 14.778], [0.449, 7.542, 14.016], [2.828, 8.021, 14.353]]}, "structure_after_r2SCAN": {"cell_angstrom": [10.5, 10.5, 29.0], "elements": "O Si O Si O O Si Si O Si O Si O O O O Si O O O O Si Si O O O Si O O O O O Si O O O O Si O O O O Si O O Si Si Si O O O Si O O Si O O O O O O Si Si O O O O O Si Si Si Si O Hf O O Hf O O O Hf Hf O O O Hf O Hf O Hf O O Hf O O O O Hf O O O O O Hf Hf O O Hf Hf O O Hf Hf O Hf O O Hf O O O O O O O O Hf O Hf O Hf O O O O O O Hf O O O Hf Hf Hf O O O Yb Sr O Yb O O Yb O O Yb O Sr O Yb Yb O", "tags": "0011100001111100010101111001100101010111011010111111001101100000000000111122222221121211112122221211111121212222222221211112222111221212111121111111111111111111111", "positions_angstrom": [[10.264, 2.8, 5.357], [2.263, 7.018, 6.901], [3.197, 2.167, 14.543], [0.214, 0.371, 12.238], [1.754, 8.349, 17.344], [3.798, 2.827, 8.146], [10.419, 5.594, 7.397], [8.931, 3.667, 5.866], [3.517, 6.931, 5.898], [4.802, 2.293, 14.288], [3.346, 1.938, 10.55], [4.0, 3.177, 9.754], [1.655, 4.549, 12.45], [6.784, 8.819, 10.41], [2.628, 7.058, 8.482], [5.298, 7.05, 7.722], [6.586, 6.3, 8.314], [9.2, 0.707, 17.452], [7.691, 7.498, 8.379], [6.503, 6.123, 9.914], [1.378, 5.684, 6.718], [9.013, 9.301, 15.312], [3.905, 7.185, 13.414], [9.243, 2.599, 9.95], [0.795, 0.573, 10.712], [4.754, 1.205, 6.205], [3.985, 2.627, 6.542], [7.71, 0.6, 9.609], [8.682, 8.263, 14.073], [5.816, 10.239, 8.175], [1.142, 0.468, 5.987], [1.1, 6.164, 15.197], [9.658, 3.0, 8.427], [5.381, 0.324, 10.789], [2.437, 2.69, 5.993], [3.183, 6.671, 11.987], [10.167, 6.987, 8.173], [6.204, 3.424, 11.753], [3.266, 4.543, 10.225], [9.109, 0.511, 11.865], [7.506, 3.908, 5.079], [0.864, 8.382, 10.244], [6.365, 10.202, 9.668], [3.308, 9.922, 7.297], [8.969, 8.615, 16.784], [5.055, 7.336, 6.135], [1.467, 9.854, 9.924], [7.567, 7.427, 10.066], [5.553, 3.365, 10.23], [7.318, 2.201, 11.734], [8.602, 7.065, 11.2], [2.417, 5.389, 11.322], [1.452, 8.335, 6.393], [1.031, 9.946, 8.394], [1.067, 7.126, 9.281], [3.06, 9.872, 10.131], [5.306, 8.948, 5.911], [1.138, 5.927, 10.376], [5.436, 7.681, 13.177], [5.923, 6.235, 5.269], [10.247, 4.506, 8.579], [1.723, 9.815, 6.972], [6.281, 4.722, 5.84], [6.855, 5.044, 7.33], [4.933, 3.802, 5.912], [8.547, 2.899, 7.248], [9.44, 5.187, 6.175], [0.447, 2.175, 7.842], [0.943, 2.064, 6.272], [4.836, 10.209, 6.87], [3.771, 0.474, 11.105], [8.37, 1.465, 10.783], [3.345, 4.45, 16.292], [5.346, 5.209, 15.901], [0.141, 6.434, 23.357], [0.136, 8.876, 23.419], [8.89, 2.488, 22.996], [1.886, 6.483, 21.399], [3.636, 6.433, 23.356], [1.888, 1.235, 21.415], [1.886, 7.729, 22.988], [3.139, 4.06, 18.238], [0.41, 3.519, 15.683], [8.887, 9.208, 21.606], [5.036, 3.009, 12.803], [5.389, 2.488, 22.996], [-0.157, 8.138, 19.12], [5.351, 0.797, 19.083], [5.597, 0.297, 17.292], [1.609, 7.044, 19.403], [5.384, 6.487, 21.398], [8.099, 0.074, 15.004], [0.14, 5.07, 21.88], [1.887, 3.953, 21.599], [7.138, 8.876, 23.421], [0.138, 3.632, 23.415], [7.116, 10.452, 19.822], [8.887, 7.731, 22.989], [3.565, 7.652, 19.442], [1.433, 3.025, 18.518], [0.191, 9.496, 15.284], [3.854, 2.246, 18.768], [1.979, 5.808, 17.901], [8.772, 6.763, 19.317], [3.638, 10.322, 21.897], [0.144, 0.241, 19.636], [8.89, 6.483, 21.402], [-0.082, 2.404, 17.233], [7.139, 10.324, 21.899], [5.389, 3.958, 21.602], [7.139, 1.19, 23.374], [1.888, 2.485, 22.997], [0.138, 10.322, 21.897], [8.891, 3.954, 21.597], [7.141, 5.07, 21.878], [0.141, 1.188, 23.373], [3.636, 8.874, 23.417], [8.656, 1.127, 19.375], [3.639, 1.188, 23.372], [6.908, 2.16, 18.607], [5.596, 3.219, 15.385], [3.816, 5.074, 19.764], [1.311, 0.747, 17.35], [5.389, 9.212, 21.609], [7.141, 3.632, 23.411], [5.388, 1.239, 21.415], [5.387, 7.73, 22.988], [8.432, 3.207, 16.435], [2.637, 6.895, 16.346], [6.957, 7.574, 19.124], [3.637, 5.069, 21.88], [1.887, 9.208, 21.606], [7.374, 5.142, 19.832], [8.889, 1.234, 21.416], [9.494, 5.815, 13.576], [7.136, 6.435, 23.352], [3.566, 10.458, 19.756], [2.086, 1.191, 19.257], [0.123, 5.671, 19.852], [4.576, 6.83, 16.949], [3.637, 3.631, 23.413], [7.636, 4.016, 18.242], [0.109, 9.5, 17.613], [5.196, 6.648, 19.145], [0.768, 1.41, 13.307], [7.141, 5.676, 15.161], [3.503, 0.15, 12.622], [6.94, 1.402, 16.182], [6.616, 9.911, 13.085], [0.747, 9.434, 12.728], [2.18, 0.085, 14.262], [9.341, 2.949, 18.89], [5.597, 0.922, 14.458], [9.321, 5.079, 15.64], [7.063, 4.704, 12.157], [5.73, 4.731, 17.807], [7.432, 6.512, 13.274], [3.935, 5.845, 14.376], [9.679, 4.735, 11.51], [8.816, 5.625, 17.636], [2.085, 4.091, 14.559], [0.315, 7.597, 13.793], [2.852, 8.169, 14.262]]}, "run_times": ["melt and quench of 2 cells with the learned potential PET-MAD, 64 runs (163 atoms): 2,283 to 5,986 s each on 4 vCPUs (AMD EPYC, Intel Xeon).", "r²SCAN relaxation in VASP, 127 runs (163 atoms): 1,312 to 5,011 s each on 16 vCPUs (AMD EPYC, Intel Xeon).", "HSE06 single point in VASP, 4 runs (163 atoms): 970 to 1,998 s each on 16 vCPUs (AMD EPYC)."]}